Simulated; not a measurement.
{"formula": "CaY2Bi2", "space_group": "P4/mbm", "property": "plasma frequency and Fermi velocity", "method": {"name": "r²SCAN+rVV10", "program": "The DFT code and BoltzTraP2 26.3.1", "known_error": "In our tests on 28 metals, its plasma frequencies missed the measured ones by 13% in the median and were mostly too high, most of all in the magnets Fe and FeSn, at 1.7 and 2.6 times the measured."}, "notes": ["BoltzTraP2 interpolated the bands from 462 irreducible k-points. The sums over the Fermi surface are at 300 K, without spin–orbit coupling. The plasma frequency is Drude's, unscreened. All electrons are taken to have one mean free path λ, which isn't calculated. Correlations that make electrons heavier are left out."], "caution": "Some of these results are doubtful; see the notes after them.", "structure": {"cell": {"a": 8.442, "c": 4.23}, "sites": [["Ca", "2a", 0, 0, 0], ["Y", "4h", 0.1526, 0.6526, 0.5], ["Bi", "4g", 0.3496, 0.8496, 0]], "relaxed_in": "r²SCAN+rVV10", "starting_structure": "a calculated one from the Alexandria database"}, "values": {"plasma_frequency_eV": 1.42, "rms_fermi_velocity_1e5_m_per_s": 2.89, "resistivity_times_mean_free_path_1e-16_ohm_m2": 75.9, "lowest_plasma_frequency_eV": 1.29, "highest_plasma_frequency_eV": 1.48, "resistivity_times_mean_free_path_along_best_axis_1e-16_ohm_m2": 72.2, "resistivity_times_mean_free_path_along_worst_axis_1e-16_ohm_m2": 84.4}, "ground_state": {"method": "r²SCAN+rVV10", "program": "dft", "energy_above_hull_meV_per_atom": 74, "magnetic_order": "none"}, "notes_on_the_results": {"notes": ["The plasma frequency is 1.48 eV in the ab plane and 1.29 along c, with a root mean square of 1.42. On their own k-mesh, these sums have 0.28 states per eV and atom at the Fermi level.", "The resistivity times λ is 72.2 × 10⁻¹⁶ Ω m² in the ab plane and 84.4 along c, with a harmonic mean of 75.9.", "In this method it has few carriers, whose number rests on a slight overlap of the bands, so these figures are only rough."]}, "run_times": {"this_property": ["r²SCAN+rVV10 single point with band energies, 7 runs (10 atoms, 160 k-points): from 9 s (bands at 40 k-points) to 20 s (bands at 320 k-points) on 16 vCPUs (AMD EPYC), summing to 1.8 min.", "BoltzTraP2, band interpolation and Boltzmann transport, 4 runs (10 atoms, 5 bands): from 4 s (40 irreducible k-points) to 6 s (462 irreducible k-points) on 4 vCPUs (AMD EPYC), summing to 18 s.", "Together these used 30 vCPU-minutes."]}}